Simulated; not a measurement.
{"formula": "NiCu2Au", "space_group": "I-4m2", "property": "relaxed structure and formation energy", "method": {"name": "r²SCAN", "program": "our DFT code", "known_error": "On alloys and other crystals with few anions or none in our tests, it missed measured formation enthalpies by 0.05 eV per atom and volumes by 1.5% on average. Its competing phases and elements may have used any of our builds. Put on one zero, their energies agreed within 0.13 meV per atom in nine of ten, but about one magnetic run in fifty ended in another state."}, "notes": ["A learned potential took the relaxation's first steps, and DFT finished it. No distortion of lower symmetry was looked for, except any that an order of spins or orbitals brings, so the crystal may be unstable against one.", "The values with spin–orbit coupling rest on a further run, with no atom moved. All the others leave it out. In our tests on six compounds, our DFT code and VASP differed by 0.01 eV per atom on average in the coupling's effect on the formation energy.", "The hull is built from a list of measured and predicted phases of these elements, in the same method. Most of those were relaxed by a learned potential and then loosely by DFT, which in a few left the potential's cell as it was.", "In our tests the cohesive energies of 22 transition metals missed by 0.4 eV per atom on average, and a compound carries its elements' errors in proportion.", "The states at the Fermi level are averaged over about 0.1 eV.", "A label such as Cu1 counts that element's sites, in the structure's order.", "The formation energy is relative to ferromagnetic fcc Ni, fcc Cu and fcc Au."], "structure": {"cell": {"a": 3.727, "c": 7.328}, "sites": [["Ni", "2a", 0, 0, 0], ["Cu", "2b", 0, 0, 0.5], ["Cu", "2c", 0, 0.5, 0.25], ["Au", "2d", 0, 0.5, 0.75]], "relaxed_in": "r²SCAN", "before_relaxation": {"source": "a calculated one from the Alexandria database", "space_group": "I-4m2", "cell": {"a": 3.78, "c": 7.403}, "sites": [["Ni", "2a", 0, 0, 0], ["Cu", "2b", 0, 0, 0.5], ["Cu", "2c", 0, 0.5, 0.25], ["Au", "2d", 0, 0.5, 0.75]]}}, "values": {"formation_energy_eV_per_atom": 0.032, "energy_above_hull_meV_per_atom": 67, "cohesive_energy_eV_per_atom": 3.93, "band_gap_eV": 0.0, "states_at_fermi_level_per_eV_per_atom": 0.47, "unenhanced_sommerfeld_coefficient_mJ_per_K2_per_mol_of_atoms": 1.1, "density_g_per_cm3": 12.49, "volume_Å3_per_atom": 12.72, "magnetic_order": "none", "formation_energy_with_spin_orbit_eV_per_atom": 0.017, "band_gap_with_spin_orbit_eV": 0.0, "states_at_fermi_level_with_spin_orbit_per_eV_per_atom": 0.48, "dimensions_of_bonding": 3, "is_polar": false, "nearest_neighbours_Å": {"Cu–Cu": 2.61, "Ni–Au": 2.61, "Ni–Cu": 2.61}, "neighbours": {"Ni": "8 Cu (4 at 2.61 and 4 at 2.64 Å) and 4 Au at 2.61 Å [cuboctahedron]", "Cu1": "4 Cu at 2.61 Å, 4 Au at 2.61 Å and 4 Ni at 2.64 Å [cuboctahedron]", "Cu2": "4 Ni at 2.61 Å, 4 Cu at 2.61 Å and 4 Au at 2.64 Å [cuboctahedron]", "Au": "4 Ni at 2.61 Å and 8 Cu (4 at 2.61 and 4 at 2.64 Å) [cuboctahedron]"}, "shortest_distances_of_other_pairs_Å": {"Ni–Ni": 3.73, "Au–Au": 3.73}, "lowest_mixture_of_other_formulas": [{"formula": "Cu3Au", "space_group": "Pm-3m", "share_of_atoms": 0.5, "formation_energy_eV_per_atom": -0.041, "structure_is_from": "the Materials Project"}, {"formula": "CuAu", "space_group": "P4/mmm", "share_of_atoms": 0.25, "formation_energy_eV_per_atom": -0.055, "structure_is_from": "the Materials Project"}, {"formula": "Ni", "share_of_atoms": 0.25}], "energy_above_that_mixture_meV_per_atom": 67}, "notes_on_the_results": {"notes": ["Another structure of this formula, one built by analogy with a form of PdCu₂Au, in space group Fm-3m, lies 32 meV per atom above the crystal.", "No lower state came from starting with parallel or opposed spins. The first, coarse run had moments, which died in the relaxation."]}, "run_times": {"relaxation_and_ground_state": ["The learned potential PET-OMat, first guess at the structure, which DFT may not use (4 atoms): 7 s on 4 vCPUs (AMD EPYC).", "Our DFT code, r²SCAN single point, 7 runs: from 6 s (4 atoms, 600 k-points, light settings) to 48 s (8 atoms, 300 k-points, spin-polarised, light settings) on 4 vCPUs (Intel Xeon), summing to 2.4 min.", "Our DFT code, r²SCAN relaxation, 2 runs (4 atoms, 800 k-points, spin-polarised, 5 steps): 20 to 22 s each on 4 vCPUs (Intel Xeon).", "Our DFT code, r²SCAN relaxation (4 atoms, 4,500 k-points, 6 steps): 20 s on 16 vCPUs (Intel Xeon).", "Our DFT code, r²SCAN single point (4 atoms, 600 k-points, spin-polarised, light settings): 16 s on 4 vCPUs (Intel Xeon).", "Our DFT code, r²SCAN single point with band energies (4 atoms, 864 k-points, bands at 336 k-points): 18 s on 4 vCPUs (Intel Xeon).", "Our DFT code, r²SCAN single point with density of states (4 atoms, 3,456 k-points): 37 s on 4 vCPUs (Intel Xeon).", "Our DFT code, r²SCAN+SOC single point with density of states (4 atoms, 3,456 k-points): 36 s on 16 vCPUs (Intel Xeon).", "Together these used 33 vCPU-minutes."]}}